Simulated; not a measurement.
{"formula": "ZrRhB4", "space_group": "Pbam", "property": "optical response and colour of a metal", "method": {"name": "r²SCAN", "program": "dft", "known_error": "In our tests on 21 metals, its reflectance near 633 nm missed the measured one by 4 percentage points in the median, but by 19 to 28 in copper, TiN and AuAl₂, and in an earlier test by 38 in VN."}, "notes": ["The spectrum is that of independent particles, without local fields or spin–orbit coupling. The free electrons' damping isn't calculated, but taken as 0.1 eV. The transitions between bands are smeared by 0.1 eV, and their lifetimes, which would smooth peaks and dips, are left out.", "A reflectance is a flat surface's at normal incidence, and the colour is that of its mirror reflection in daylight. They and ε are means over polarisations. The film is free-standing and has that mean ε, and the sunlight is AM1.5G. The sphere is far smaller than the wavelength, and a value for a range is a mean over photon energy.", "The lowest plasmon is taken as the first energy at which ε₁ rises through zero with an ε₂ under 2, or under 5 if that zero is sharp. The strongest peak of energy loss can lie far higher. Over 8 eV ε₁ often grazes zero, so the plasmon can be many eV wide, and another zero could have counted. Its energy hasn't been tested against measurement."], "values": {"unscreened_plasma_energy_of_free_electrons_eV": 3.15, "least_unscreened_plasma_energy_over_polarisations_eV": 2.62, "polarisation_of_plasmon_and_onset": "along c", "lowest_plasmon_eV": 20.98, "interband_onset_eV": null, "reflectance_percent": {"450 nm": 46, "550 nm": 49, "633 nm": 47, "650 nm": 48}, "permittivity_at_633_nm": {"ε1": 4.7, "ε2": 17}, "interband_ε2": {"0.5 eV": 68, "0.75 eV": 51, "1 eV": 33, "1.25 eV": 29, "1.5 eV": 21, "2 eV": 17, "3 eV": 14, "5 eV": 9.1}, "colour_CIELAB": {"L*": 75, "a*": -1, "b*": 3, "C*": 3}, "sunlight_absorbed_by_an_opaque_piece_percent": 46, "daylight_through_a_10_nm_film_percent": 26, "width_of_hyperbolic_range_eV": 0.0, "absorption_of_a_small_sphere_in_water_um2_per_um3": {"400 to 700 nm": 14, "700 to 1350 nm": 5.7}, "mean_interband_ε2_from_800_to_2500_nm": 39}, "structure": {"cell": {"a": 5.875, "b": 11.418, "c": 3.413}, "sites": [["Zr", "4g", 0.13, 0.1505, 0], ["Rh", "4g", 0.1423, 0.4061, 0], ["B", "4h", 0.0259, 0.6943, 0.5], ["B", "4h", 0.1163, 0.548, 0.5], ["B", "4h", 0.1298, 0.9682, 0.5], ["B", "4h", 0.2029, 0.8116, 0.5]], "relaxed_in": "r²SCAN", "starting_structure": "a calculated one from the Open Quantum Materials Database"}, "ground_state": {"method": "r²SCAN", "program": "dft", "energy_above_hull_meV_per_atom": 60, "magnetic_order": "none"}, "notes_on_the_results": {"notes": ["The free electrons' plasma energy is 3.15 eV (3.3 along a, 2.6 along b and 3.5 along c). The plasmon is given for light polarised along c, where the crystal conducts best. That polarisation's ε₁ first rises through zero at 1.15 eV, but with an ε₂ of 28 that is too damped to count as a plasmon. The lowest zero that is sharp, or has little loss, is the plasmon at 20.98 eV.", "For light polarised along c, the ε₂ of the transitions between bands is already over 1 at 0.3 eV, the lowest energy that is looked at, so no onset is given. A clear window, in which it stays under 1 just above the plasmon, is looked for only where the plasmon lies under 5 eV.", "At 633 nm, depending on the polarisation, it reflects 48% along a, 46% along b and 48% along c, a contrast of 2 points.", "The absorption of a small sphere of it in water has no strong, clear peak between 0.5 and 5 eV, but rises to 46 μm² per μm³ by 5 eV. The sphere's plasmon needs ε₁ near −3.5 and a small ε₂.", "From 5.17 eV to 8 eV, the highest that is looked at, ε₁ is negative for one polarisation and positive for another, and that is the widest of several such stretches. But to count as hyperbolic it has to be larger in size than ε₂ in both, and no such range is 0.05 eV wide. Within that stretch it comes nearest at 7.99 eV, where ε is 1.5 + 7.8i along a, 2.2 + 8.1i along b and −1.5 + 7.6i along c."]}, "run_times": {"this_property": ["r²SCAN single point with independent-particle optics (24 atoms, 270 k-points, 135-point k-mesh for the optics, 203 bands, k·p interpolation between the k-points): 61 s on 16 vCPUs (Intel Xeon)."]}}